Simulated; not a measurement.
{"case": "Ti in place of Ni at the interface of NiGe(101) on Ge(111)", "method": "The results below are calculated by density functional theory, and not measured. Each follows the name of its functional. The learned potential PET-MAD relaxed 197 starting structures. From its lowest and undistorted sites, r²SCAN in our DFT code (PAW, 500 eV, Gaussian smearing of 0.1 eV) relaxed 25 to 0.02 eV/Å on a shifted 3×3 k-mesh, and gave the listed sites' values on 6×5. The slab has a dipole correction. Its two ends are held, at the distance that PET-MAD's relaxation or else the clean cell gave, unless r²SCAN's stress across it was over 0.3 GPa and so reset that. HSE06, also in our DFT code, ran on the whole cell at r²SCAN's structures. Its value is its difference from r²SCAN on 2×2, added to r²SCAN's. Taking that on 2×2 with another shift instead moves the energies and shifts that are given by up to 0.07 eV. For 4 of HSE06's sites our DFT code warned that a state with a gap or unpaired electrons might lie lower, which wasn't pursued. Band edges are the bulk crystal's in the same functional, placed in the cell by the potential at its atoms. For the lower density, only each region's lowest site, and any undistorted rival of a distorted one, were relaxed again by r²SCAN in a wider cell, with spin where they had it and values on 3×3. The meshes leave a change of under about 0.03 eV between the densities unresolved. A site has spin only where a moment is given. Nothing has spin–orbit coupling.", "check_against_measurements": "This method failed its check against measurements: r²SCAN missed 14 segregation and partition energies at silicides and germanides by 0.46 eV (root mean square), against 0.28 eV for guessing zero, though nearly all of those rest on one study each and about half weren't at equilibrium. Its shifts at the lowest site missed 22 measured changes in the effective barrier, mostly at unknown densities of dopant, by 0.26 eV, against 0.29 eV for guessing no change, and had the right sign for only 11 of the 15 that were 0.1 eV or more. No measurement tested the segregation energy from the semiconductor's interior, which site is lowest, the barriers themselves, or any value in HSE06 or at the lower density.", "numerical_checks": "In 24 cases at contacts, r²SCAN single points in VASP came within 0.08 eV of our DFT code's for one segregation energy each and any shift, and a finer k-mesh moved those by up to 0.04 eV. A longer search found no lower site for that energy but for a form of Se in Si that only a dense sheet can take. A slab thinner by a fifth moved four dopants' energies at one contact by up to 0.07 eV from the semiconductor's interior and 0.13 eV from the metal's.", "limits": "This is one ordered interface at 0 K, with one dopant atom in each cell. It has no steps, dislocations, vacancies, clusters or second phases, which can dominate a real sample, and nothing tests whether so much of the dopant would dissolve.", "interface": "Calculated figures here are r²SCAN's, unless another method is named. NiGe (MnP type, space group Pnma, with a = 5.31, b = 3.45 and c = 5.80 Å before straining) is laid with its (101) face on Ge(111), and its [1 0 −1] direction along the semiconductor's [1 0 −1]. The semiconductor has r²SCAN's own lattice, and the contact is strained to fit it, by +2.0% along that direction and +0.7% across it. That leaves it under a mean tension of 2.8 GPa, which a relaxed film lacks. That stress lowers a dopant's energy inside the contact by about 0.09 eV for each 5 Å³ that it adds, and does the opposite for one that shrinks the crystal. This orientation was picked because it fits a small cell, and needn't be the one in which a real film grows. The Ge ends in a plane of 4 Ge. The next plane has 4 Ge, and the one over it 4 Ni and 2 Ge. At the interface, 3 Ge lie off the contact's own sites, and are counted with it. The bonds from the semiconductor to the contact, up to 1.2 times the sum of the covalent radii, are 4 Ge–Ge of 2.43 to 2.53 Å. The slab has 30 Å of the semiconductor under 16 Å of the contact. The contact's far face is held on the strained crystal's sites, and is bare. Hydrogen closes every bond of the semiconductor's far face. The learned potential PET-MAD searched over where each crystal ends and how the two lie, with single atoms of Ni and Ge added or removed, and r²SCAN relaxed 10 of its lowest structures. The lowest of those was taken. Short anneals with that potential then found no lower arrangement of the same atoms, and in r²SCAN another is only 0.17 eV higher. The search may have missed a lower structure, and kept only abrupt ones, so any mixing or further reaction of the two crystals is left out. The structure wasn't compared with a measured one.", "definitions": "The segregation energy is that of the cell with Ti on the lowest site found at the interface, less that with it on the lowest found in one side's interior, both in place of Ni. It is negative where the dopant prefers the interface, which reaches from about 3.3 Å under the boundary to 3.7 Å over it. The boundary is the height at which Ge, below, meets NiGe. The energies in sites count from that lowest site at the interface. Every cell is neutral and has one dopant, so in an interior too the dopants form a sheet. Its carriers can pass to the other side, 1 to 2 nm away, so that reference isn't a bulk crystal's at a set Fermi level. The shift is the doped cell's barrier for electrons less the clean cell's, from the electrostatic potential at the deep atoms of each side, so that it includes any band bending in the first 1 to 2 nm. The barrier for holes changes by as much the other way. A barrier lies between the Fermi level and a band edge of bulk Ge, and is negative where the Fermi level is in that band. Ti was also tried in place of Ge or as an interstitial, with DFT only where the potential put that near the lowest. Sites that replace different atoms are compared at the chemical potentials that the crystals Ge and NiGe set.", "warnings": ["HSE06 had a coarse k-mesh here, on which other contacts' shifts were up to about 0.1 eV off.", "Some of these results are doubtful; see the notes after them."], "dopant_density_in_1e14_per_cm2": 1.79, "segregation_energy_eV": {"from the interior of NiGe": {"r2SCAN": -0.7, "HSE06": -0.84}}, "electron_barrier_shift_eV": {"r2SCAN": 0.08, "HSE06": 0.1}, "lowest_site_at_the_interface": {"relaxed_in": "r2SCAN", "place": "the second atomic layer of NiGe", "sort": "in place of Ni", "height_over_the_boundary_A": 2.2, "neighbours": "8 Ge at 2.55 to 2.87 Å and 2 Ni at 3.07 to 3.23 Å", "replaces_atom": 88, "moved_off_that_site_A": 0.6, "largest_move_of_another_atom_A": 0.7}, "barriers_eV": {"r2SCAN": {"clean": {"for electrons": 0.25, "for holes": 0.11}, "doped": {"for electrons": 0.33, "for holes": 0.03}}, "HSE06": {"clean": {"for electrons": 0.46, "for holes": 0.29}, "doped": {"for electrons": 0.56, "for holes": 0.19}}}, "at_a_lower_density_in_r2SCAN": {"dopant_density_in_1e14_per_cm2": 0.9, "segregation_energy_eV": {"from the interior of NiGe": -0.83}, "electron_barrier_shift_eV": 0.04, "neighbours_at_the_interface": "8 Ge at 2.56 to 2.92 Å and 2 Ni at 3.10 to 3.16 Å"}, "over_all_sorts_of_site_in_r2SCAN": {"lowest_sort": {"at the interface": "in place of Ge", "inside Ge": "in place of Ge", "inside NiGe": "in place of Ni"}, "segregation_energy_eV": {"from the interior of Ge": -2.29, "from the interior of NiGe": -0.8}, "electron_barrier_shift_eV": 0.07}, "sites": [{"relaxed_in": "r2SCAN", "place": "the interior of Ge", "sort": "in place of Ge", "height_over_the_boundary_A": -15.2, "neighbours": "4 Ge at 2.52 Å", "replaces_atom": 33, "counts_as_the_interface": false, "energy_eV": {"r2SCAN": 2.19}}, {"relaxed_in": "r2SCAN", "place": "the second atomic layer of NiGe", "sort": "in place of Ni", "height_over_the_boundary_A": 2.0, "neighbours": "8 Ge at 2.58 to 3.00 Å", "replaces_atom": 100, "moved_off_that_site_A": 0.9, "largest_move_of_another_atom_A": 1.3, "counts_as_the_interface": true, "energy_eV": {"r2SCAN": 0.01}, "electron_barrier_shift_eV": {"r2SCAN": 0.04}}, {"relaxed_in": "r2SCAN", "place": "the second atomic layer of NiGe", "sort": "in place of Ni", "height_over_the_boundary_A": 2.2, "neighbours": "7 Ge at 2.57 to 2.71 Å and 2 Ni at 3.02 to 3.04 Å", "replaces_atom": 89, "counts_as_the_interface": true, "energy_eV": {"r2SCAN": 0.07}, "electron_barrier_shift_eV": {"r2SCAN": 0.05}}, {"relaxed_in": "r2SCAN", "place": "the second atomic layer of NiGe", "sort": "in place of Ni", "height_over_the_boundary_A": 2.2, "neighbours": "8 Ge at 2.55 to 2.89 Å and 2 Ni at 3.08 to 3.20 Å", "replaces_atom": 88, "moved_off_that_site_A": 0.6, "largest_move_of_another_atom_A": 0.7, "counts_as_the_interface": true, "energy_eV": {"r2SCAN": 0.01, "HSE06": 0.02}, "electron_barrier_shift_eV": {"r2SCAN": 0.07, "HSE06": 0.1}}, {"relaxed_in": "r2SCAN", "place": "the second atomic layer of NiGe", "sort": "in place of Ni", "height_over_the_boundary_A": 2.2, "neighbours": "8 Ge at 2.55 to 2.87 Å and 2 Ni at 3.07 to 3.23 Å", "replaces_atom": 88, "moved_off_that_site_A": 0.6, "largest_move_of_another_atom_A": 0.7, "counts_as_the_interface": true, "energy_eV": {"r2SCAN": 0.0, "HSE06": 0.0}, "electron_barrier_shift_eV": {"r2SCAN": 0.08, "HSE06": 0.1}}, {"relaxed_in": "r2SCAN", "place": "the second atomic layer of NiGe", "sort": "in place of Ni", "height_over_the_boundary_A": 2.3, "neighbours": "7 Ge at 2.61 to 2.80 Å and 1 Ni at 3.03 Å", "replaces_atom": 88, "moved_off_that_site_A": 0.4, "counts_as_the_interface": true, "energy_eV": {"r2SCAN": 0.12}, "electron_barrier_shift_eV": {"r2SCAN": -0.07}}, {"relaxed_in": "r2SCAN", "place": "the third atomic layer of NiGe", "sort": "in place of Ge", "height_over_the_boundary_A": 3.3, "neighbours": "5 Ni at 2.50 to 2.74 Å and 5 Ge at 2.55 to 2.97 Å", "replaces_atom": 93, "counts_as_the_interface": true, "energy_eV": {"r2SCAN": -0.1, "HSE06": -0.01}, "electron_barrier_shift_eV": {"r2SCAN": 0.07, "HSE06": 0.08}}, {"relaxed_in": "r2SCAN", "place": "the interior of NiGe", "sort": "in place of Ni", "height_over_the_boundary_A": 9.0, "neighbours": "6 Ge at 2.51 to 2.63 Å and 4 Ni at 2.68 to 2.88 Å", "replaces_atom": 114, "counts_as_the_interface": false, "energy_eV": {"r2SCAN": 0.7, "HSE06": 0.84}}, {"relaxed_in": "r2SCAN", "place": "the interior of NiGe", "sort": "in place of Ni", "height_over_the_boundary_A": 9.0, "neighbours": "6 Ge at 2.48 to 2.65 Å and 4 Ni at 2.66 to 2.88 Å", "replaces_atom": 134, "counts_as_the_interface": false, "energy_eV": {"r2SCAN": 0.73}}], "change_in_an_electrons_potential_energy": {"about": "In r²SCAN, with the dopant on that lowest site: the median over the other atoms in slices of 4 Å, against the deep atoms of Ge.", "height_over_the_boundary_A": [-30, -26, -21, -18, -15, -10, -6, -2, 2, 6, 10, 14, 17], "eV": [0.0, 0.0, 0.0, 0.0, 0.0, 0.01, 0.02, 0.06, 0.09, -0.04, -0.07, -0.08, -0.08]}, "structures": {"about": "Cartesian positions in Å, both relaxed in r²SCAN. The doped one has the lowest site at the interface, and began from PET-MAD's relaxed structure. Atoms count from 1.", "cell": [[0.0, 6.9508, 0.0], [-8.0261, 0.0, 0.0], [0.0, 0.0, 62.732]], "boundary_z": 39.51, "held_atoms": [1, 2, 7, 8, 13, 14, 19, 20, 25, 26, 27, 28, 125, 126, 127, 128, 129, 130, 131, 132, 145, 146, 147, 148, 149, 150, 151, 152], "clean": ["Ge -0.006 2.322 8.041", "Ge -6.026 3.480 8.822", "Ge -6.026 3.482 11.270", "Ge -4.020 4.640 12.090", "Ge -4.020 4.641 14.545", "Ge -2.014 5.799 15.365", "Ge -2.013 5.797 8.042", "Ge -0.006 0.005 8.822", "Ge -0.007 0.007 11.270", "Ge -6.026 1.164 12.090", "Ge -6.027 1.165 14.545", "Ge -4.020 2.323 15.365", "Ge -4.019 2.322 8.041", "Ge -2.013 3.480 8.822", "Ge -2.013 3.482 11.270", "Ge -0.007 4.640 12.090", "Ge -0.007 4.641 14.545", "Ge -6.027 5.799 15.365", "Ge -6.026 5.797 8.043", "Ge -4.019 0.005 8.822", "Ge -4.020 0.007 11.270", "Ge -2.013 1.164 12.090", "Ge -2.014 1.165 14.545", "Ge -0.007 2.323 15.365", "H -0.006 2.323 6.500", "H -2.013 5.798 6.501", "H -4.019 2.323 6.500", "H -6.025 5.798 6.502", "Ge -2.014 5.800 17.823", "Ge -0.008 0.007 18.643", "Ge -0.009 0.008 21.101", "Ge -6.028 1.166 21.921", "Ge -6.029 1.167 24.379", "Ge -4.024 2.325 25.202", "Ge -4.026 2.326 27.661", "Ge -2.019 3.484 28.479", "Ge -2.022 3.485 30.938", "Ge -0.024 4.648 31.765", "Ge -0.035 4.649 34.227", "Ge -6.049 5.809 35.017", "Ge -4.021 2.324 17.822", "Ge -2.015 3.482 18.642", "Ge -2.015 3.483 21.100", "Ge -0.008 4.640 21.918", "Ge -0.008 4.641 24.375", "Ge -6.029 5.799 25.196", "Ge -6.030 5.801 27.653", "Ge -4.020 6.952 28.466", "Ge -4.017 6.949 30.920", "Ge -2.023 1.163 31.747", "Ge -2.025 1.165 34.204", "Ge -8.017 2.300 34.956", "Ge -6.027 5.800 17.823", "Ge -4.021 0.007 18.643", "Ge -4.021 0.008 21.102", "Ge -2.015 1.166 21.922", "Ge -2.016 1.168 24.381", "Ge -0.009 2.325 25.202", "Ge -0.009 2.327 27.662", "Ge -6.031 3.489 28.486", "Ge -6.033 3.493 30.948", "Ge -4.021 4.641 31.777", "Ge -4.027 4.644 34.248", "Ge -2.035 5.823 35.089", "Ge -0.008 2.324 17.822", "Ge -6.027 3.482 18.642", "Ge -6.027 3.483 21.099", "Ge -4.021 4.640 21.920", "Ge -4.022 4.642 24.378", "Ge -2.013 5.799 25.195", "Ge -2.012 5.799 27.651", "Ge -0.009 0.008 28.477", "Ge -0.008 0.012 30.936", "Ge -6.013 1.166 31.733", "Ge -6.000 1.164 34.180", "Ge -4.014 2.322 35.071", "Ge -6.078 5.811 37.467", "Ge -4.112 6.954 38.382", "Ge -7.964 0.063 40.927", "Ge -7.977 2.307 37.386", "Ge -6.030 3.505 38.293", "Ge -6.641 3.555 40.667", "Ge -2.027 5.845 37.581", "Ge -8.029 0.047 38.395", "Ge -4.671 0.061 40.806", "Ge -4.017 2.326 37.555", "Ge -1.082 3.547 40.487", "Ni -2.275 0.048 42.205", "Ni -6.304 1.597 42.041", "Ni -5.006 1.842 44.483", "Ni -0.967 0.069 44.593", "Ge -3.334 0.061 44.388", "Ge -0.701 1.762 42.848", "Ge -3.906 1.905 42.314", "Ge -6.565 0.069 43.839", "Ni -6.703 0.063 46.106", "Ni -2.711 1.747 46.065", "Ge -5.125 1.802 46.818", "Ge -0.359 1.810 46.152", "Ni -2.264 3.545 42.375", "Ni -6.302 5.488 42.055", "Ni -5.013 5.233 44.486", "Ni -0.892 3.533 44.528", "Ge -3.278 3.539 44.563", "Ge -0.687 5.313 42.870", "Ge -3.919 5.167 42.320", "Ge -6.562 3.535 43.627", "Ni -6.707 3.538 46.000", "Ni -2.712 5.328 46.067", "Ge -5.127 5.274 46.819", "Ge -0.361 5.267 46.146", "Ge -1.939 3.469 38.216", "Ni -1.386 1.806 48.410", "Ni -5.403 0.063 48.461", "Ge -7.751 0.062 48.330", "Ge -2.991 0.062 47.696", "Ni -3.100 0.062 49.995", "Ni -7.123 1.804 49.917", "Ni -5.828 1.801 52.296", "Ni -1.772 0.061 52.331", "Ge -4.134 0.062 52.246", "Ge -1.509 1.803 50.728", "Ge -4.775 1.804 50.064", "Ge -7.402 0.062 51.544", "Ni -7.453 0.061 53.860", "Ni -3.458 1.799 53.819", "Ni -2.141 1.799 56.191", "Ni -6.135 0.061 56.232", "Ge -0.462 0.061 56.109", "Ge -5.868 1.799 54.613", "Ge -1.105 1.799 53.941", "Ge -3.726 0.061 55.438", "Ni -1.385 5.270 48.410", "Ni -5.388 3.538 48.443", "Ge -7.731 3.538 48.306", "Ge -2.971 3.538 47.657", "Ni -3.096 3.537 49.983", "Ni -7.122 5.270 49.917", "Ni -5.828 5.273 52.295", "Ni -1.773 3.537 52.336", "Ge -4.132 3.537 52.239", "Ge -1.509 5.271 50.727", "Ge -4.775 5.271 50.064", "Ge -7.409 3.537 51.545", "Ni -7.453 3.537 53.860", "Ni -3.458 5.274 53.819", "Ni -2.141 5.274 56.191", "Ni -6.135 3.537 56.232", "Ge -0.462 3.537 56.109", "Ge -5.868 5.274 54.613", "Ge -1.105 5.274 53.941", "Ge -3.726 3.537 55.438"], "doped": ["Ge -0.006 2.322 7.998", "Ge -6.026 3.480 8.780", "Ge -6.031 3.475 11.227", "Ge -4.025 4.632 12.046", "Ge -4.029 4.627 14.501", "Ge -2.023 5.784 15.321", "Ge -2.013 5.797 8.000", "Ge -0.006 0.005 8.779", "Ge -0.011 0.000 11.227", "Ge -6.031 1.156 12.046", "Ge -6.035 1.151 14.501", "Ge -4.029 2.308 15.320", "Ge -4.019 2.322 7.999", "Ge -2.012 3.480 8.779", "Ge -2.017 3.475 11.227", "Ge -0.012 4.632 12.046", "Ge -0.016 4.627 14.501", "Ge -6.036 5.784 15.321", "Ge -6.026 5.797 8.000", "Ge -4.019 0.005 8.780", "Ge -4.024 0.000 11.227", "Ge -2.018 1.156 12.046", "Ge -2.022 1.151 14.501", "Ge -0.016 2.308 15.320", "H -0.006 2.323 6.457", "H -2.013 5.798 6.459", "H -4.019 2.323 6.458", "H -6.025 5.798 6.459", "Ge -2.027 5.779 17.778", "Ge -0.022 -0.015 18.598", "Ge -0.026 -0.020 21.056", "Ge -6.046 1.137 21.875", "Ge -6.050 1.132 24.333", "Ge -4.046 2.289 25.157", "Ge -4.051 2.283 27.616", "Ge -2.041 3.438 28.431", "Ge -2.046 3.429 30.890", "Ge -0.055 4.604 31.719", "Ge -0.069 4.602 34.183", "Ge -6.059 5.740 34.948", "Ge -4.034 2.303 17.777", "Ge -2.028 3.460 18.597", "Ge -2.032 3.455 21.054", "Ge -0.026 4.611 21.872", "Ge -0.029 4.605 24.328", "Ge -6.051 5.763 25.149", "Ge -6.056 5.758 27.606", "Ge -4.045 6.908 28.417", "Ge -4.046 6.897 30.870", "Ge -2.056 1.106 31.707", "Ge -2.065 1.101 34.168", "Ge -8.055 2.250 34.887", "Ge -6.040 5.779 17.778", "Ge -4.034 -0.015 18.598", "Ge -4.038 -0.020 21.056", "Ge -2.033 1.137 21.877", "Ge -2.037 1.133 24.336", "Ge -0.029 2.289 25.155", "Ge -0.032 2.285 27.614", "Ge -6.056 3.446 28.443", "Ge -6.060 3.445 30.907", "Ge -4.039 4.589 31.725", "Ge -4.038 4.582 34.194", "Ge -2.066 5.765 35.088", "Ge -0.021 2.303 17.777", "Ge -6.041 3.460 18.596", "Ge -6.045 3.455 21.053", "Ge -4.039 4.611 21.874", "Ge -4.043 4.606 24.331", "Ge -2.035 5.761 25.147", "Ge -2.038 5.754 27.603", "Ge -0.037 -0.035 28.426", "Ge -0.041 -0.037 30.883", "Ge -6.045 1.111 31.678", "Ge -6.040 1.102 34.123", "Ge -4.064 2.260 35.015", "Ge -6.070 5.707 37.389", "Ge -4.156 6.911 38.356", "Ge -7.776 0.202 40.752", "Ge -8.039 2.262 37.308", "Ge -6.102 3.427 38.275", "Ge -6.837 3.475 40.651", "Ge -2.049 5.763 37.612", "Ge -7.989 -0.019 38.269", "Ge -4.844 0.051 40.792", "Ge -4.078 2.270 37.495", "Ge -1.264 2.718 40.440", "Ti -2.196 0.335 41.747", "Ni -6.329 1.627 42.098", "Ni -5.048 1.828 44.533", "Ni -0.975 -0.011 44.546", "Ge -3.320 0.077 44.247", "Ge -0.595 1.835 43.088", "Ge -4.044 1.993 42.336", "Ge -6.576 0.014 43.825", "Ni -6.727 0.089 46.098", "Ni -2.754 1.726 46.044", "Ge -5.142 1.797 46.841", "Ge -0.405 1.808 46.119", "Ni -2.260 3.499 42.374", "Ni -6.305 5.373 42.051", "Ni -5.013 5.251 44.507", "Ni -0.931 3.648 44.583", "Ge -3.300 3.547 44.556", "Ge -0.660 5.285 42.712", "Ge -3.919 5.172 42.295", "Ge -6.595 3.560 43.661", "Ni -6.721 3.530 46.037", "Ni -2.729 5.353 46.025", "Ge -5.139 5.289 46.820", "Ge -0.365 5.297 46.190", "Ge -2.011 3.373 38.214", "Ni -1.412 1.813 48.403", "Ni -5.415 0.062 48.472", "Ge -7.766 0.069 48.337", "Ge -3.010 0.060 47.689", "Ni -3.098 0.065 49.990", "Ni -7.124 1.810 49.921", "Ni -5.827 1.802 52.295", "Ni -1.777 0.065 52.333", "Ge -4.135 0.063 52.244", "Ge -1.515 1.806 50.724", "Ge -4.774 1.812 50.062", "Ge -7.405 0.066 51.543", "Ni -7.453 0.061 53.860", "Ni -3.458 1.799 53.819", "Ni -2.141 1.799 56.191", "Ni -6.135 0.061 56.232", "Ge -0.462 0.061 56.109", "Ge -5.868 1.799 54.613", "Ge -1.105 1.799 53.941", "Ge -3.726 0.061 55.438", "Ni -1.410 5.277 48.417", "Ni -5.404 3.545 48.436", "Ge -7.751 3.543 48.303", "Ge -2.982 3.548 47.631", "Ni -3.096 3.543 49.964", "Ni -7.126 5.274 49.925", "Ni -5.828 5.277 52.295", "Ni -1.773 3.538 52.339", "Ge -4.129 3.539 52.237", "Ge -1.513 5.273 50.732", "Ge -4.777 5.271 50.062", "Ge -7.408 3.539 51.547", "Ni -7.453 3.537 53.860", "Ni -3.458 5.274 53.819", "Ni -2.141 5.274 56.191", "Ni -6.135 3.537 56.232", "Ge -0.462 3.537 56.109", "Ge -5.868 5.274 54.613", "Ge -1.105 5.274 53.941", "Ge -3.726 3.537 55.438"]}, "notes_on_the_results": {"warnings": ["In r²SCAN the Fermi level of the doped cell lies at or past a band edge of Ge. Carriers then limit the shift, which depends on the method's gap and the slab's thickness."]}, "run_times": ["r²SCAN relaxation in our DFT code, 33 runs (152 to 153 atoms): 415 to 1,501 s each on 16 vCPUs (AMD EPYC, Intel Xeon).", "search of the dopant's sites with the learned potential PET-MAD (152 atoms): 955 s on 16 vCPUs (AMD EPYC).", "r²SCAN single point in our DFT code, 12 runs (2 to 152 atoms): 5 to 219 s each on 16 vCPUs (AMD EPYC).", "r²SCAN single point in our DFT code, 15 runs (152 to 304 atoms): 239 to 468 s each on 32 vCPUs (AMD EPYC).", "HSE06 single point in our DFT code, 10 runs (152 atoms): 239 to 546 s each on 32 vCPUs (AMD EPYC).", "HSE06 single point in our DFT code (2 atoms): 7 s on 16 vCPUs (AMD EPYC).", "HSE06 single point in our DFT code (8 atoms): 141 s on 16 vCPUs (AMD EPYC).", "r²SCAN relaxation in our DFT code, 4 runs (304 atoms): 774 to 1,433 s each on 32 vCPUs (AMD EPYC).", "r²SCAN band edges of a bulk crystal in our DFT code, 2 runs (2 atoms): 6 to 7 s each on 16 vCPUs (AMD EPYC).", "HSE06 band edges of a bulk crystal in our DFT code (2 atoms): 9 s on 16 vCPUs (AMD EPYC)."]}